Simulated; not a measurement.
{"formula": "KLaS2", "space_group": "R-3m", "property": "lattice thermal conductivity", "of": {"temperature_K": 300}, "method": {"name": "the phonons' Boltzmann equation with three-phonon, four-phonon and isotope scattering, and wave-like tunnelling between branches, on forces from r²SCAN+rVV10", "program": "The DFT code, phono3py 4.13 and FourPhonon 1.3, with our own scripts for the force constants", "known_error": "In our test of r²SCAN near 300 K on 44 crystals that are bonded in three dimensions, it lay typically 13% above single crystals' measured values and 50% above polycrystals', and one in ten was off by a factor of 2."}, "notes": ["The conductivity is a mean over directions, for the perfect lattice as it is at 0 K, whether or not that survives to this temperature.", "The force constants were fitted to the forces in 108 randomly displaced supercells, with Born charges found by perturbation theory with r²SCAN.", "The strongest bonds set the cubic forces' share, which says little of a loosely held atom.", "The carriers' medians are weighted by the heat that each mode carries, and that of the free path needn't be the product of the other two. These medians follow whichever modes still carry the heat, so more scattering can raise them.", "The carriers' speed along a direction is only its part that way, and the figures that name no direction are of the mean.", "Branches are counted from the lowest at each wavevector.", "The phonons' mesh has 3,969 wavevectors, and a listed mode's share of the heat is that of all its equivalent wavevectors together. The modes nearest Γ also stand for the longer waves that the mesh misses, so their shares, and those of the lowest frequencies, depend on the mesh.", "Tunnelling between branches is in the conductivity, and is left out of the shares of the heat and of the medians.", "The grains' walls are taken to scatter every phonon. The values by axis within one grain include tunnelling.", "Wavevectors q are in the reciprocal axes of the conventional cell.", "The remaining notes are on the crystal's structure and ground state.", "The gap in r²SCAN+rVV10 is typically 20 to 30% too narrow, by our tests."], "values": {"conductivity_W_per_m_K": 4.3, "conductivity_by_axis_W_per_m_K": {"a": 5.2, "b": 5.2, "c": 2.4}, "isotopically_pure_conductivity_W_per_m_K": 4.3, "conductivity_in_100_nm_grains_W_per_m_K": 3.1, "conductivity_by_axis_within_one_100_nm_grain_W_per_m_K": {"a": 3.9, "b": 3.9, "c": 1.4}, "frequency_below_which_heat_is_carried_in_100_nm_grains_cm-1": {"50%": 75, "90%": 127}, "percent_of_heat_by_the_lowest_three_branches_in_100_nm_grains": 80, "lattice_thermal_diffusivity_mm2_per_s": 3.1, "isochoric_heat_capacity_MJ_per_m3_K": 1.37, "heat_carriers": {"median_free_path_nm": 22, "median_speed_km_per_s": 2.3, "median_lifetime_ps": 9.5, "percent_of_heat_capacity_that_carries_half_the_heat": 3.4}, "heat_carriers_along_the_best_direction": {"median_speed_km_per_s": 1.8, "median_lifetime_ps": 8.9, "percent_of_heat_capacity_that_carries_half_the_heat": 2.3}, "heat_carriers_along_the_worst_direction": {"median_speed_km_per_s": 1.6, "median_lifetime_ps": 23, "percent_of_heat_capacity_that_carries_half_the_heat": 0.36}, "frequency_below_which_heat_is_carried_cm-1": {"50%": 65, "90%": 119}, "percent_of_heat_by_frequency_cm-1": {"0 to 20": 7, "20 to 40": 21, "40 to 60": 16, "60 to 80": 20, "80 to 100": 16, "100 to 120": 9, "120 to 140": 4, "140 to 160": 2, "over 160": 4}, "percent_of_heat_by_branch": {"1": 24, "2": 33, "3": 28, "4": 6, "5": 4, "6": 2, "7 to 12": 4}, "modes_that_carry_the_most_heat": [{"branch": 3, "at": "q = (1/21, 0, 0)", "equivalent_wavevectors": 6, "frequency_cm-1": 22, "speed_km_per_s": 5.1, "lifetime_ps": 59, "percent_of_heat": 3.2}, {"branch": 3, "at": "q = (0, 0, 1/3)", "equivalent_wavevectors": 2, "frequency_cm-1": 21, "speed_km_per_s": 4.0, "lifetime_ps": 130, "percent_of_heat": 2.0}, {"branch": 2, "at": "q = (1/21, 0, 1/3)", "equivalent_wavevectors": 6, "frequency_cm-1": 17, "speed_km_per_s": 2.6, "lifetime_ps": 120, "percent_of_heat": 1.8}, {"branch": 1, "at": "q = (0, 1/21, 1/3)", "equivalent_wavevectors": 6, "frequency_cm-1": 17, "speed_km_per_s": 2.6, "lifetime_ps": 110, "percent_of_heat": 1.7}, {"branch": 2, "at": "q = (2/21, 0, 1/3)", "equivalent_wavevectors": 6, "frequency_cm-1": 25, "speed_km_per_s": 2.5, "lifetime_ps": 160, "percent_of_heat": 1.5}, {"branch": 1, "at": "q = (1/21, 0, 1/3)", "equivalent_wavevectors": 6, "frequency_cm-1": 16, "speed_km_per_s": 2.4, "lifetime_ps": 120, "percent_of_heat": 1.4}, {"branch": 3, "at": "q = (1/21, 1/21, 0)", "equivalent_wavevectors": 6, "frequency_cm-1": 37, "speed_km_per_s": 4.9, "lifetime_ps": 31, "percent_of_heat": 1.3}, {"branch": 3, "at": "q = (0, 1/21, 1/3)", "equivalent_wavevectors": 6, "frequency_cm-1": 29, "speed_km_per_s": 4.2, "lifetime_ps": 31, "percent_of_heat": 1.2}], "heat_capacity_weighted_anharmonic_linewidth_percent_of_frequency": 1.6, "cubic_forces_at_classical_thermal_displacements_percent_of_harmonic": 21, "four_phonon_percent_of_heat_carrying_phonons_scattering": 8, "tunnelling_percent_of_conductivity": 2}, "structure": {"cell": {"a": 4.273, "c": 21.747}, "sites": [["K", "3a", 0, 0, 0], ["La", "3b", 0, 0, 0.5], ["S", "6c", 0, 0, 0.2374]], "relaxed_in": "r²SCAN+rVV10", "starting_structure": "a measured one from the Crystallography Open Database"}, "ground_state": {"method": "r²SCAN+rVV10", "program": "dft", "energy_above_hull_meV_per_atom": 0, "magnetic_order": "none"}, "notes_on_the_results": {"notes": ["The conductivity would be 10% higher without four-phonon scattering, and 1% lower in the relaxation-time approximation.", "Our own correction for the longest sound waves, which phono3py's mesh samples poorly, gives 6% of the conductivity.", "By the fitted force constants, the lowest optical mode at Γ is 101 cm⁻¹, moving the atoms mostly perpendicular to c, with 76% of its kinetic energy on K and 24% on La; and the lowest mode of the waves that double the cell, at q = (0, 0, 3/2), is 43 cm⁻¹, moving the atoms mostly perpendicular to c, with 77% of its kinetic energy on La and 23% on S. A mode can be low because its atoms are heavy, so these shares needn't show which atom is held most loosely.", "A separate calculation of its harmonic spectrum, by frozen waves, found no imaginary mode at its own wavevectors."]}, "run_times": {"this_property": ["Drawing of randomly displaced supercells: 1 s on 4 vCPUs (Intel Xeon).", "r²SCAN+rVV10 single point, 66 runs: from 7 s (20 atoms, 18 k-points) to 23 s (32 atoms, 18 k-points) on 16 vCPUs (AMD EPYC), summing to 13 min.", "r²SCAN+rVV10 single point, 46 runs: from 10 s (16 atoms, 2×2×2 k-mesh) to 27 s (28 atoms, 2×2×2 k-mesh) on 4 vCPUs (AMD EPYC), summing to 15 min.", "r²SCAN DFPT permittivity and Born charges with their ground state (4 atoms, 108 k-points, further k-points of its own for the field's response): 13 s on 4 vCPUs (AMD EPYC).", "phono3py and FourPhonon, phonon Boltzmann transport with three-phonon scattering and randomly sampled four-phonon processes, after a fit of force constants to given forces (4 atoms, 3,969 three-phonon q-points): 3.2 min on 16 vCPUs (AMD EPYC).", "Together these used 5.3 vCPU-hours."]}}